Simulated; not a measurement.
{"material": "amorphous SiO₂/largely crystalline HfO₂ with an oxide layer of 50% B and 50% Ce", "family": "dipole layers between amorphous silica and largely crystalline hafnia", "design": {"dopant": "B", "codopant": "Ce", "share": 50}, "added_cations_1e14_per_cm2": {"B": 3.63, "Ce": 3.63}, "method": "Learned potentials made this structure. NEP89 quenched the two films, and PET-MAD relaxed them, and then, with every mass set to 25 u, melted the middle of the stack at 5000 K, held it at 3200 K for 4.5 ps, cooled it to 1400 K in 9 ps and then to 100 K, and relaxed it. r²SCAN at 500 eV (PAW, Γ point, dipole correction) then relaxed it for up to 12 steps, towards 0.12 eV/Å. Atoms tagged 0 stayed where the potentials put them, and those tagged 2 moved as one body. The undoped stacks' and crystalline oxides' values were calculated beforehand in the DFT code, with the same PAW files. A threshold shift is the vacuum step of a blank, which is the same stack with a layer of HfO₂, less this stack's.", "check_against_measurements": "This method missed its check: for six elements, differences between mean shifts were 0.32 V off, where 0.25 was allowed and predicting no change gives 0.44. That supports a large change's direction, and not its size. The other quantities are unchecked. No measured shift was compared for B. No measured shift was compared for Ce.", "limits": "There is no silicon channel, gate metal or fixed charge, and the layer was put at the interface by hand. The potentials have no explicit long-range electrostatics. PET-MAD's energies favour large dipoles more than r²SCAN's do, so it probably exaggerates differences between layers. The slab's free faces can set its gap. The melt's height is fixed by an assumed volume for each oxide, which the added thickness mostly repeats.", "note": "This is one small glass. Its step scatters from glass to glass by 0.6 to 1.2 V, depending on the layer, so only the mean of many is a prediction. A state's shares are as the DFT code divides it among the atoms, and another division would give other shares.", "zero_of_the_shifts": "The blank only adds HfO₂ to HfO₂, which should shift nothing, yet its vacuum step lies 0.26 ± 0.05 V from that of the stack with no layer, for an unknown cause. So the zero of these shifts is unsure by about that much, and those from the blank were mostly more negative than the measured ones.", "threshold_shift_of_all_cells_V": {"mean": -0.518, "standard_error": 0.064, "cells": 124, "mean_from_the_stack_with_no_layer": -0.257}, "r2SCAN": {"vacuum_step_hafnia_less_silica_eV": -1.285, "slab_gap_eV": 1.856, "highest_filled_state_shares": {"O": 0.94, "Si": 0.0, "Hf": 0.03, "Ce": 0.02, "B": 0.01}, "lowest_empty_state_shares": {"O": 0.04, "Si": 0.0, "Hf": 0.0, "Ce": 0.96, "B": 0.0}, "threshold_shift_V": 0.183, "largest_force_left_eV_per_angstrom": 0.915, "dopants": {"B": {"effective_coordination_number": 2.98, "oxygen_bond_angstrom": 1.37, "share_of_its_oxygens_on_Si": 0.33, "share_of_its_oxygens_on_Hf": 0.42}, "Ce": {"effective_coordination_number": 4.88, "oxygen_bond_angstrom": 2.222, "share_of_its_oxygens_on_Si": 0.33, "share_of_its_oxygens_on_Hf": 0.44}}, "Si_O_Si_bridges": 41, "oxygens_on_one_Si": 14, "O_O_bonds": 0}, "structure_from_the_learned_potentials": {"cell_angstrom": [10.5, 10.5, 29.0], "elements": "O Si O Si O O Si Si O Si O Si O O O O Si O O O O Si Si O O O Si O O O O O Si O O O O Si O O O O Si O O Si Si Si O O O Si O O Si O O O O O O Si Si O O O O O Si Si Si Si O O O O O Hf O Hf O Hf O O O O Hf O O O Hf O O O Hf Hf O O O O O Hf O O O Hf O O O O O Hf Hf Hf Hf Hf Hf O O Hf O O O O Hf Hf O Hf O O Hf O Hf O O O O Hf Hf Hf O O O O O O O O O O O Ce O Ce B B Ce O O O Ce B B O O O", "tags": "1100011110000011101010000110011010101000100101000000110010011111111111001212111211112212122112111112212212221221121221222122121222221111221212111111111111111111111111", "positions_angstrom": [[2.612, 9.009, 14.493], [7.269, 1.89, 16.732], [5.775, 4.204, 5.536], [0.482, 7.724, 6.179], [7.397, 4.171, 7.546], [2.914, 3.517, 9.863], [8.19, 0.793, 13.164], [10.092, 6.366, 13.814], [0.141, 5.956, 18.138], [7.151, 4.893, 6.099], [1.87, 5.605, 8.415], [2.647, 4.184, 8.425], [4.549, 8.046, 6.437], [10.038, 4.964, 7.411], [7.149, 2.498, 9.649], [6.053, 5.615, 10.844], [5.858, 6.948, 9.906], [0.224, 9.252, 5.635], [7.276, 7.791, 9.884], [6.677, 8.81, 7.55], [8.886, 2.19, 13.639], [1.114, 0.074, 6.088], [10.056, 5.0, 5.78], [2.691, 8.866, 8.34], [0.391, 0.531, 7.456], [2.794, 1.711, 11.734], [3.808, 2.699, 10.941], [0.072, 7.45, 7.755], [1.223, 1.496, 5.306], [10.343, 6.173, 9.969], [6.554, 2.289, 15.349], [8.544, 4.627, 5.275], [3.107, 8.602, 9.931], [0.797, 4.043, 5.299], [4.969, 1.725, 10.435], [3.434, 2.932, 5.591], [6.863, 10.356, 9.742], [5.918, 7.465, 7.068], [4.088, 4.281, 7.69], [10.306, 6.548, 5.297], [4.556, 7.895, 10.215], [8.363, 1.619, 7.641], [0.286, 5.98, 8.435], [6.942, 1.198, 12.108], [2.669, 10.062, 6.141], [5.718, 3.603, 14.876], [9.507, 0.617, 8.263], [7.537, 9.067, 8.896], [5.611, 6.534, 8.361], [2.092, 7.518, 6.127], [8.942, 9.605, 8.368], [4.738, 3.371, 6.493], [8.16, 7.96, 16.3], [9.934, 0.918, 9.817], [7.131, 2.637, 8.03], [1.788, 3.089, 7.553], [1.806, 4.87, 16.202], [5.706, 2.26, 7.264], [6.842, 6.506, 6.131], [4.825, 6.392, 12.868], [8.017, 10.309, 14.446], [6.532, 1.25, 10.532], [5.454, 5.045, 12.255], [6.297, 4.319, 13.483], [4.288, 3.917, 11.94], [9.126, 10.445, 12.157], [0.083, 7.025, 12.408], [3.186, 10.082, 10.627], [10.209, 10.342, 11.019], [0.386, 7.422, 10.898], [1.808, 2.898, 5.915], [3.081, 8.616, 6.775], [1.158, 8.843, 16.819], [1.891, 9.152, 23.721], [6.549, 0.796, 17.714], [5.392, 9.15, 23.717], [3.714, 8.506, 17.905], [0.026, 7.256, 19.652], [5.314, 8.159, 19.84], [3.642, 2.752, 23.283], [8.876, 2.855, 19.685], [3.653, 1.924, 19.592], [8.764, 4.67, 16.247], [0.22, 7.308, 14.985], [3.644, 4.222, 21.892], [7.144, 4.22, 21.901], [5.355, 4.5, 18.222], [1.9, 6.709, 23.665], [1.835, 8.214, 19.657], [0.141, 4.225, 21.904], [7.141, 2.748, 23.287], [0.272, 4.866, 13.854], [5.458, 0.378, 20.069], [8.891, 6.708, 23.672], [3.58, 7.064, 19.57], [0.205, 1.804, 19.453], [8.797, 1.467, 16.53], [3.499, 6.249, 14.718], [7.144, 5.913, 17.998], [1.895, 3.9, 23.713], [7.146, 1.495, 21.701], [5.361, 9.675, 18.464], [3.65, 6.75, 21.707], [0.134, 1.499, 21.706], [1.976, 5.644, 20.016], [5.394, 5.339, 22.189], [0.139, 9.47, 21.907], [7.145, 6.748, 21.71], [8.849, 5.691, 20.019], [3.64, 9.47, 21.9], [8.89, 3.899, 23.721], [8.993, 4.535, 18.292], [1.899, 4.474, 18.256], [3.643, 8.001, 23.294], [1.99, 9.849, 18.36], [0.141, 8.003, 23.3], [8.892, 5.34, 22.197], [1.886, 0.433, 20.114], [5.393, 1.456, 23.653], [7.142, 8.0, 23.297], [3.641, 1.495, 21.701], [9.839, 8.946, 18.499], [7.144, 9.467, 21.902], [5.393, 6.706, 23.666], [7.413, 6.254, 15.68], [0.14, 2.752, 23.291], [8.78, 8.221, 20.342], [5.393, 0.084, 22.184], [0.144, 6.751, 21.715], [8.89, 9.151, 23.725], [1.89, 0.087, 22.19], [5.389, 3.898, 23.714], [7.109, 7.118, 19.671], [0.137, 3.371, 17.926], [3.677, 3.342, 18.041], [7.36, 8.977, 18.674], [1.89, 1.46, 23.658], [8.89, 0.088, 22.19], [7.148, 1.771, 19.612], [1.895, 5.341, 22.191], [3.65, 5.848, 17.97], [8.888, 1.457, 23.664], [1.87, 2.944, 19.734], [5.391, 5.631, 19.97], [10.163, 8.804, 10.496], [5.487, 2.952, 19.728], [1.146, 0.089, 11.702], [4.203, 3.159, 14.688], [8.742, 0.188, 19.893], [8.498, 6.274, 14.005], [3.705, 0.505, 18.167], [9.964, 3.051, 15.222], [7.173, 3.154, 17.846], [2.451, 4.17, 14.141], [4.72, 6.668, 14.225], [2.396, 0.446, 11.341], [2.138, 7.185, 16.127], [5.857, 4.687, 16.092], [0.495, 10.387, 14.598], [5.719, 7.132, 14.975], [9.415, 9.511, 16.016], [8.706, 9.29, 19.324], [1.594, 9.722, 14.51], [0.647, 0.751, 17.875], [1.978, 7.659, 10.62], [1.392, 2.527, 14.637]]}, "structure_after_r2SCAN": {"cell_angstrom": [10.5, 10.5, 29.0], "elements": "O Si O Si O O Si Si O Si O Si O O O O Si O O O O Si Si O O O Si O O O O O Si O O O O Si O O O O Si O O Si Si Si O O O Si O O Si O O O O O O Si Si O O O O O Si Si Si Si O O O O O Hf O Hf O Hf O O O O Hf O O O Hf O O O Hf Hf O O O O O Hf O O O Hf O O O O O Hf Hf Hf Hf Hf Hf O O Hf O O O O Hf Hf O Hf O O Hf O Hf O O O O Hf Hf Hf O O O O O O O O O O O Ce O Ce B B Ce O O O Ce B B O O O", "tags": "1100011110000011101010000110011010101000100101000000110010011111111111001212111211112212122112111112212212221221121221222122121222221111221212111111111111111111111111", "positions_angstrom": [[1.994, 9.933, 14.69], [6.439, 2.347, 16.636], [5.775, 4.204, 5.536], [0.482, 7.724, 6.179], [7.397, 4.171, 7.546], [2.841, 3.559, 9.894], [7.841, 1.026, 13.026], [9.557, 6.685, 13.714], [-0.768, 6.485, 18.014], [7.151, 4.893, 6.099], [1.87, 5.605, 8.415], [2.647, 4.184, 8.425], [4.549, 8.046, 6.437], [10.038, 4.964, 7.411], [7.07, 2.515, 9.639], [5.936, 5.81, 10.966], [5.796, 7.024, 9.903], [0.224, 9.252, 5.635], [7.235, 7.823, 9.9], [6.677, 8.81, 7.55], [8.345, 2.487, 13.516], [1.114, 0.074, 6.088], [10.056, 5.0, 5.78], [2.691, 8.866, 8.34], [0.391, 0.531, 7.456], [2.792, 1.7, 11.724], [3.781, 2.615, 10.827], [0.072, 7.45, 7.755], [1.223, 1.496, 5.306], [10.267, 6.211, 9.942], [5.696, 2.708, 15.27], [8.544, 4.627, 5.275], [3.012, 8.616, 9.931], [0.797, 4.043, 5.299], [4.778, 1.596, 10.088], [3.434, 2.932, 5.591], [6.831, 10.364, 9.662], [5.918, 7.465, 7.068], [4.088, 4.281, 7.69], [10.306, 6.548, 5.297], [4.476, 7.946, 10.196], [8.363, 1.619, 7.641], [0.286, 5.98, 8.435], [6.594, 1.222, 11.965], [2.669, 10.062, 6.141], [4.939, 4.047, 14.8], [9.507, 0.617, 8.263], [7.537, 9.067, 8.896], [5.611, 6.534, 8.361], [2.092, 7.518, 6.127], [8.942, 9.605, 8.368], [4.738, 3.371, 6.493], [7.353, 8.194, 16.048], [9.924, 0.952, 9.805], [7.131, 2.637, 8.03], [1.788, 3.089, 7.553], [1.196, 5.601, 16.097], [5.706, 2.26, 7.264], [6.842, 6.506, 6.131], [3.864, 6.094, 12.52], [7.549, 10.548, 14.276], [6.344, 1.237, 10.369], [5.118, 5.093, 12.158], [5.854, 4.771, 13.603], [4.607, 3.67, 11.706], [8.957, 10.758, 12.138], [-0.049, 6.973, 12.386], [3.023, 10.062, 10.664], [10.097, 10.446, 11.078], [0.264, 7.462, 10.892], [1.808, 2.898, 5.915], [3.081, 8.616, 6.775], [0.342, 9.284, 16.734], [0.979, 9.766, 23.59], [5.659, 1.326, 17.634], [4.479, 9.764, 23.586], [2.86, 9.087, 17.751], [-0.866, 7.806, 19.52], [4.432, 8.757, 19.74], [2.73, 3.366, 23.152], [8.019, 3.445, 19.542], [2.772, 2.526, 19.451], [7.894, 5.091, 16.048], [-0.358, 7.74, 14.806], [2.732, 4.836, 21.761], [6.231, 4.834, 21.77], [4.483, 5.087, 18.102], [0.988, 7.323, 23.535], [0.944, 8.801, 19.518], [-0.771, 4.838, 21.774], [6.229, 3.362, 23.157], [-0.49, 5.145, 13.976], [4.557, 0.987, 19.953], [7.979, 7.322, 23.542], [2.706, 7.659, 19.459], [-0.66, 2.397, 19.305], [7.921, 1.811, 16.417], [2.696, 6.924, 14.251], [6.251, 6.355, 17.952], [0.983, 4.514, 23.582], [6.233, 2.109, 21.571], [4.481, 10.251, 18.37], [2.738, 7.364, 21.576], [-0.778, 2.112, 21.576], [1.077, 6.25, 19.866], [4.482, 5.953, 22.058], [-0.773, 10.084, 21.776], [6.232, 7.362, 21.58], [7.965, 6.279, 19.888], [2.728, 10.084, 21.77], [7.977, 4.513, 23.59], [8.092, 5.109, 18.113], [1.019, 5.086, 18.117], [2.731, 8.615, 23.163], [1.101, 10.42, 18.219], [-0.771, 8.617, 23.17], [7.979, 5.954, 22.066], [0.962, 1.024, 19.971], [4.481, 2.07, 23.522], [6.23, 8.614, 23.166], [2.728, 2.109, 21.57], [8.947, 9.495, 18.352], [6.232, 10.081, 21.772], [4.481, 7.32, 23.536], [6.702, 6.58, 15.185], [-0.772, 3.366, 23.16], [7.882, 8.799, 20.203], [4.48, 0.698, 22.053], [-0.769, 7.365, 21.584], [7.977, 9.765, 23.594], [0.978, 0.701, 22.059], [4.477, 4.512, 23.583], [6.221, 7.655, 19.541], [-0.714, 3.93, 17.735], [2.777, 3.929, 17.913], [6.48, 9.493, 18.476], [0.978, 2.074, 23.527], [7.978, 0.701, 22.06], [6.277, 2.354, 19.49], [0.982, 5.954, 22.06], [2.842, 6.46, 17.864], [7.976, 2.071, 23.533], [0.976, 3.55, 19.596], [4.481, 6.233, 19.874], [10.004, 8.87, 10.652], [4.618, 3.546, 19.565], [1.024, 0.205, 11.773], [3.52, 3.647, 14.266], [7.814, 0.742, 19.734], [7.959, 6.764, 13.65], [2.812, 1.079, 18.062], [9.306, 3.277, 15.247], [6.364, 3.639, 17.69], [1.711, 4.716, 14.107], [3.927, 6.864, 13.678], [2.295, 0.468, 11.381], [1.586, 7.835, 15.924], [4.938, 5.165, 15.98], [-0.269, 11.068, 14.691], [5.052, 7.342, 14.225], [8.635, 9.81, 15.994], [7.792, 9.844, 19.177], [0.879, 10.532, 14.62], [-0.224, 1.326, 17.714], [1.852, 7.684, 10.594], [0.833, 3.066, 14.946]]}, "run_times": ["melt and quench of 2 cells with the learned potential PET-MAD, 64 runs (166 atoms): 3,548 to 6,232 s each on 4 vCPUs (AMD EPYC, Intel Xeon).", "r²SCAN relaxation, 127 runs (166 atoms): 503 to 9,206 s each on 16 vCPUs (AMD EPYC, Intel Xeon).", "HSE06 single point, 4 runs (166 atoms): 653 to 1,732 s each on 16 vCPUs (AMD EPYC, Intel Xeon)."]}